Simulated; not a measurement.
{"formula": "Na3Co(CO3)2Cl", "space_group": "Fd-3", "property": "magnetic ground state among collinear orders", "method": {"name": "r²SCAN+U (U = 2.3 eV on Co)", "program": "dft", "known_error": "On oxides and halides with a U in our tests, it told rightly whether a magnet has a net moment or is an antiferromagnet in 158 of 184, missed measured ordered moments by 0.3 μB on average, and gave an order to 10 of 11 that really have none. Its competing phases and elements may have used any of our builds. Put on one zero, their energies agreed within 0.13 meV per atom in nine of ten, but about one magnetic run in fifty ended in another state."}, "notes": ["The moments are spins alone, and a site's is that within a sphere whose radius is about 0.4 of its atom's shortest bond.", "In our tests on oxides, the gap in r²SCAN with a U missed measured ones by 0.5 eV on average, and was about as often too wide as too narrow."], "caution": "Some of these results are doubtful; see the notes after them.", "structure": {"origin_choice": 2, "cell": {"a": 13.992}, "sites": [["Na", "48f", 0.4007, 0.125, 0.125], ["Co", "16c", 0, 0, 0], ["C", "32e", 0.2175, 0.2175, 0.2175], ["O", "96g", 0.017, 0.1027, 0.2748], ["Cl", "16d", 0.5, 0.5, 0.5]], "relaxed_in": "r²SCAN+U (U = 2.3 eV on Co)", "starting_structure": "a measured one from the Crystallography Open Database"}, "values": {"magnetic_order": "antiferromagnetic", "kind_of_order_is_decided_in_this_method": true, "net_moment_μB_per_formula_unit": 0.0, "site_moments_μB": {"Co": [2.64, -2.64]}, "list_of_orders_from_another_structure_or_filling": [{"order": "parallel spins", "energy_meV_per_magnetic_atom": 0}, {"order": "spins opposed in 1/3 of the Co–Co pairs at 4.94 Å", "energy_meV_per_magnetic_atom": 0.1}, {"order": "spins opposed in half of the Co–Co pairs at 4.94 Å", "energy_meV_per_magnetic_atom": 0.1}, {"order": "an order that has the ground state's share of opposed spins among its nearest pairs (spins opposed in 2/3 of the Co–Co pairs at 4.94 Å)", "energy_meV_per_magnetic_atom": 0.1}]}, "ground_state": {"method": "r²SCAN+U", "program": "dft", "energy_above_hull_meV_per_atom": 0}, "notes_on_the_results": {"notes": ["By their coarse meshes of k-points, the list's energies can be several meV off.", "The runs in the list of orders may have had another structure, spin state or filling of the orbitals than the ground state, so their energies needn't measure the coupling of its spins.", "Spins are opposed in 2/3 of the Co–Co pairs at 4.95 Å. The spins form alternating (100) layers, 3.5 Å apart.", "This is the lowest state found from five collinear starts and from another calculation's result. The list's distances and energies, per Co, are from rougher runs with fewer k-points, on the structure to which parallel spins first relaxed. With the two compared states relaxed and with the full k-points, this state lies 2.7 meV per Co below parallel spins. The two may differ in their structure, moments or orbitals as well as their order, so that needn't be a coupling of the spins, and the lead may be smaller. The list leaves out the state without moments, which lies at +2478.", "Parallel spins end 13.0 meV per Co lower from a later start than from an earlier one, which may come from another structure, other moments or another filling of the orbitals.", "The electrons with a U may settle in several states, and this is the lowest that a search found in this cell. The orbitals with a U have less symmetry than the starting structure, and the atoms were free to follow.", "The search for the ground state also went on from the structure and moments of another calculation of this crystal, which had ended lower than its usual starts, and whose times aren't counted here. That calculation began from the same starting structure."]}}